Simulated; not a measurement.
{"material": "amorphous HfSiO₄", "defect": "Sr in place of Hf", "method": "These results are calculated by density functional theory, in the hybrid HSE06 unless a key names another functional. The film is modelled by 6 periodic cells, with no surface, which were chosen from 8 for a low energy, a wide gap and few dangling bonds. First the learned potential PET-MAD-S 1.6 quenched them from the melt at about 70 K/ps, with springs to keep hot anions from pairing. r²SCAN then aged each by keeping whichever of over 100 local disturbances lowered it, and r²SCAN+rVV10 relaxed it to zero stress. Plain r²SCAN then relaxed its atoms once more. Each site is a random Hf atom of a cell. The film only relaxes about the defect, and isn't melted or annealed with it, so an impurity that was there during growth may be bonded otherwise. Our plane-wave PAW DFT code relaxed each charge at fixed volume and spin, first in r²SCAN (500 eV) from distorted starts and from the neighbouring charges' structures, and then in HSE06 (450 eV) from the best of those, at Γ. Spin–orbit coupling and zero-point motion are left out. Charged cells have Kumagai and Oba's correction, and vertical levels that of Gake et al., both in our own code, with the film's dielectric constants from perturbation theory in r²SCAN, at Γ in one to three of its cells.", "known_error": "In our tests, mostly on vacancies, H and main-group guests in oxides and nitrides, a site's thermodynamic level in HSE06 moved by 0.05 eV in VASP at the same structures (root mean square), by 0.2 in a cell four times as large, and by 0.2 with 60% more starts, which moved a mean of six sites by 0.1. Most hardly moved, and a few by 1 eV or more. Those starts moved HSE06's vertical levels by 0.4 eV, and formation energies in both HSE06 and r²SCAN by 0.2, apart from two sites in Si₃N₄. Where we compared them, HSE06's gaps of such cells lay from about 1.5 eV under measured ones (SiO₂ and AlN) to about 1 over (Nb₂O₅), so whether a level near an edge is in a real film's gap isn't settled.", "check_against_measurements": "In HSE06, eleven vertical levels in amorphous oxides were 0.9 eV from measured absorption, photoemission and detrapping energies (root mean square), which misses our bar of 0.6, though an absorption also has the attraction that these leave out. The error in a change was 1.2 eV, against 2.1 for predicting none. HSE06's thermodynamic levels in two silicate glasses failed against redox potentials in melts: under 80% of pairs were in order, and changes were worse than predicting none. A melt compensates each charge and these cells don't, and the errors follow the defect's charge, by about 1 eV for each unit.", "definitions": "A level is the Fermi level at which two relaxed charges are equal in energy, whatever barrier lies between them. A vertical level keeps the atoms of its first charge, and has no attraction between electron and hole. Each method's edges are its own highest filled and lowest empty levels of the same cell with nothing added. They can be tail states, and they and the film's own traps can lie on the miscoordinated atoms that a fast quench leaves. U is the level at which a charge gains an electron less that at which it loses one. It is given only at sites where every carrier is on or beside the defect, and the spin on the Sr changes in both steps with no bond between anions made or broken, so its mean needn't be the difference of the mean levels. A carrier counts as spread if under about half of it lies in a sphere of 15 atoms' volume. So small a cell can't hold a shallow, hydrogen-like state. A state with no unpaired electron is spin-restricted. Each method has its own state of each charge, which is the lowest that it found, except that one with a spread carrier has to be 0.7 eV lower to count, and one with a carrier trapped elsewhere 0.5 eV. Charges that weren't tried can be lower, as the film itself can trap further carriers. A bond is any contact within 0.45 Å of the covalent radii's sum that no third atom bridges at over 80°. Formation energies have the Fermi level at the method's own valence edge, and exchange atoms with fcc Sr and hcp Hf. They leave out what the glass itself gained, where undoing the defect shows a gain. If the Sr held all the change, its formal valence would be the charge plus 4. An atom's spin or share is that in its Voronoi cell.", "charges_tried": ["0", "−1", "−2"], "site": "3 of 6", "place_angstrom": [4.98, 1.98, 6.75], "bonds_of_the_Hf_that_was_there_in_r2scan": "O at 1.98, O at 2.02, O at 2.03, O at 2.07, O at 2.09, O at 2.25 Å", "the_host_cells_atoms_by_number_of_bonds_in_r2scan": {"Hf": {"5": 3, "6": 9, "7": 6}, "O": {"2": 35, "3": 35, "4": 2}, "Si": {"4": 18}}, "structure_before_relaxing_made_from_the_r2scan_host": {"lattice_angstrom": [[11.518, -0.113, 0.34], [-0.113, 11.461, 0.199], [0.34, 0.199, 11.289]], "positions_angstrom": {"Hf1": [7.66, 9.2, 2.18], "Hf2": [6.88, 6.23, 3.73], "Hf3": [9.66, 10.24, 7.6], "Hf4": [7.88, 3.55, 4.8], "Hf5": [10.28, 5.76, 9.98], "Hf6": [1.87, 8.16, 2.47], "Hf7": [10.61, 1.58, 5.61], "Hf8": [9.3, 8.92, 10.45], "Hf9": [7.27, 6.75, 11.38], "Hf10": [7.3, 0.22, 5.04], "Hf11": [2.53, 3.62, 5.85], "Hf12": [1.2, 1.51, 1.29], "Hf13": [2.42, 6.29, 8.42], "Hf14": [11.29, 7.45, 7.28], "Hf15": [5.84, 5.38, 6.86], "Hf16": [1.48, 0.86, 7.5], "Hf17": [9.59, 0.59, 2.69], "O18": [6.54, 9.59, 6.0], "O19": [5.34, 0.03, 6.17], "O20": [5.98, 5.49, 8.83], "O21": [7.21, 1.67, 10.68], "O22": [5.86, 9.75, 2.57], "O23": [10.62, 7.07, 11.47], "O24": [10.53, 7.1, 2.91], "O25": [0.44, 6.56, 8.76], "O26": [6.72, 6.99, 5.91], "O27": [11.37, 9.42, 6.47], "O28": [9.76, 3.47, 5.84], "O29": [6.53, 2.09, 5.36], "O30": [7.47, 4.14, 2.76], "O31": [2.27, 10.68, 8.38], "O32": [4.5, 3.94, 6.6], "O33": [4.78, 9.69, 8.24], "O34": [9.92, 5.5, 7.9], "O35": [4.1, 11.14, 3.84], "O36": [10.92, 6.75, 5.5], "O37": [9.6, 9.0, 1.24], "O38": [0.94, 3.48, 1.36], "O39": [8.79, 10.44, 9.35], "O40": [4.07, 6.64, 6.83], "O41": [8.59, 7.06, 9.86], "O42": [3.47, 5.2, 9.66], "O43": [3.64, 10.18, 10.57], "O44": [4.86, 0.98, 9.79], "O45": [3.94, 9.11, 5.83], "O46": [4.98, 6.28, 3.23], "O47": [0.95, 9.36, 3.75], "O48": [2.9, 8.11, 9.14], "O49": [2.88, 7.24, 4.4], "O50": [5.47, 6.03, 11.29], "O51": [6.28, 4.71, 4.91], "O52": [9.72, 2.86, 8.24], "O53": [4.51, 0.02, 1.01], "O54": [0.67, 8.42, 0.95], "O55": [7.76, 8.18, 4.07], "O56": [0.88, 2.35, 5.79], "O57": [3.36, 9.27, 2.07], "O58": [7.47, 6.99, 1.95], "O59": [11.11, 0.34, 1.5], "O60": [1.78, 7.71, 6.72], "O61": [3.01, 4.6, 4.2], "O62": [3.63, 1.87, 4.95], "O63": [3.06, 2.02, 7.4], "O64": [8.87, 5.54, 4.36], "O65": [5.37, 3.51, 10.48], "O66": [1.83, 4.95, 7.04], "O67": [8.08, 4.77, 0.2], "O68": [8.18, 10.69, 3.71], "O69": [2.5, 6.3, 2.16], "O70": [0.56, 1.94, 8.87], "O71": [9.82, 1.42, 10.4], "O72": [8.67, 0.18, 6.36], "O73": [10.49, 8.63, 8.75], "O74": [10.81, 3.91, 10.33], "O75": [2.63, 1.03, 11.13], "O76": [8.84, 8.62, 6.59], "O77": [10.95, 2.26, 3.45], "O78": [10.83, 11.32, 4.65], "O79": [7.52, 8.84, 11.43], "O80": [8.19, 11.25, 1.25], "O81": [11.07, 0.33, 7.19], "O82": [8.67, 1.66, 4.22], "O83": [1.79, 11.28, 5.4], "O84": [9.98, 4.26, 1.9], "O85": [8.54, 2.22, 1.32], "O86": [6.26, 2.34, 8.23], "O87": [11.47, 4.84, 3.86], "O88": [7.74, 4.32, 6.9], "O89": [2.12, 1.01, 2.9], "Si90": [3.19, 7.68, 5.93], "Si91": [7.57, 8.34, 5.68], "Si92": [10.4, 6.05, 4.17], "Si93": [11.27, 3.71, 2.73], "Si94": [9.3, 4.13, 7.3], "Si95": [10.69, 7.78, 1.45], "Si96": [8.47, 3.89, 1.51], "Si97": [5.95, 2.17, 9.79], "Si98": [3.33, 9.64, 9.08], "Si99": [4.42, 10.41, 2.42], "Si100": [5.05, 9.92, 6.68], "Si101": [5.02, 5.05, 10.07], "Si102": [3.41, 5.94, 3.43], "Si103": [0.46, 10.37, 4.87], "Si104": [4.0, 0.22, 10.91], "Si105": [8.57, 1.3, 11.39], "Si106": [2.99, 0.63, 4.18], "Si107": [10.66, 2.5, 9.55], "Sr108": [4.98, 1.98, 6.75]}}, "gap_in_hse06_ev": 6.04, "gap_in_r2scan_ev": 4.88, "levels": [{"charges": "0/−1", "above_valence_edge_in_hse06_ev": 1.88, "below_conduction_edge_in_hse06_ev": 4.16, "above_valence_edge_in_r2scan_ev": 0.85, "notes_on_hse06": ["Here the spin changes on the atoms beside the Sr, and hardly on the Sr itself."]}, {"charges": "−1/−2", "above_valence_edge_in_hse06_ev": 1.85, "below_conduction_edge_in_hse06_ev": 4.18, "above_valence_edge_in_r2scan_ev": 1.14, "notes_on_hse06": ["Here the spin changes on the atoms beside the Sr, and hardly on the Sr itself."]}, {"charges": "0/−2", "above_valence_edge_in_hse06_ev": 1.86, "below_conduction_edge_in_hse06_ev": 4.17, "above_valence_edge_in_r2scan_ev": 0.99}], "vertical_levels": [{"from_charge": "−1", "to_charge": "−2", "above_valence_edge_in_hse06_ev": 3.68, "below_conduction_edge_in_hse06_ev": 2.35}], "states_in_hse06": [{"charge": "0", "unpaired_electrons": 0, "carriers": "on or beside the defect", "lowest_of_the_charges_tried_at_fermi_levels": "below 1.86 eV", "formation_energy_in_r2scan_ev": 5.99, "bonds_of_the_added_Sr": "O at 2.43, O at 2.44, O at 2.47, O at 2.50, O at 2.61, O at 2.65, O at 2.70 Å", "new_bonds_between_anions": ["O62–O63 at 1.44 Å"], "other_minima": [{"uncorrected_energy_over_this_in_hse06_ev": 0.14, "unpaired_electrons": 0}, {"uncorrected_energy_over_this_in_hse06_ev": 0.27, "unpaired_electrons": 2, "carriers": "some trapped elsewhere in the film"}], "unpaired_electrons_tried_in_either_method": [0, 2], "starts": {"HSE06": 5, "r²SCAN": 26}, "largest_force_ev_per_angstrom": 0.023, "relaxed_positions_of_atoms_that_moved_over_0.15_angstrom": {"Hf1": [7.73, 9.03, 2.33], "Hf2": [6.8, 6.15, 4.11], "Hf3": [9.46, 10.24, 7.51], "Hf4": [7.89, 3.31, 4.71], "Hf6": [2.11, 8.12, 2.45], "Hf7": [10.88, 1.72, 5.24], "Hf8": [9.15, 9.12, 10.42], "Hf9": [7.3, 6.78, 11.61], "Hf10": [7.29, -0.05, 4.52], "Hf11": [2.69, 3.68, 6.11], "Hf12": [1.36, 1.8, 1.37], "Hf14": [11.01, 7.47, 7.31], "Hf15": [6.08, 4.72, 7.23], "Hf16": [1.18, 0.8, 7.31], "Hf17": [9.8, 0.5, 2.46], "O18": [6.26, 8.78, 7.06], "O19": [5.63, -0.61, 5.55], "O20": [5.81, 5.66, 8.95], "O21": [7.23, 1.98, 10.9], "O22": [6.13, 10.21, 2.91], "O23": [10.8, 6.78, 11.67], "O24": [10.23, 7.28, 2.99], "O25": [0.3, 6.67, 8.76], "O26": [6.89, 6.46, 6.25], "O27": [11.12, 9.42, 6.3], "O28": [9.96, 3.49, 5.66], "O29": [6.69, 1.76, 5.07], "O30": [7.48, 3.88, 2.75], "O31": [1.81, 10.71, 8.45], "O32": [4.48, 3.65, 6.93], "O33": [4.37, 10.32, 8.02], "O35": [3.86, 11.15, 3.7], "O38": [1.0, 3.75, 1.21], "O39": [8.49, 10.5, 9.23], "O40": [3.72, 6.47, 6.84], "O41": [8.63, 7.16, 10.08], "O42": [3.34, 5.49, 9.89], "O43": [3.53, 10.51, 10.44], "O44": [5.05, 1.26, 9.8], "O45": [3.79, 8.93, 5.86], "O46": [4.94, 6.19, 3.49], "O47": [1.06, 9.29, 3.69], "O48": [2.89, 8.3, 9.02], "O49": [2.7, 7.15, 4.39], "O50": [5.46, 6.3, 11.41], "O51": [6.28, 4.43, 5.03], "O52": [10.0, 2.88, 8.08], "O53": [4.73, -0.09, 0.92], "O54": [0.7, 8.3, 1.11], "O55": [7.32, 8.21, 4.57], "O57": [3.76, 9.1, 2.1], "O58": [7.37, 6.99, 2.25], "O59": [11.4, 0.49, 1.36], "O60": [1.51, 7.68, 6.69], "O61": [2.96, 4.51, 4.34], "O62": [3.54, 1.56, 5.38], "O63": [3.13, 1.4, 6.75], "O65": [5.23, 3.78, 10.76], "O66": [1.75, 4.75, 7.38], "O68": [8.64, 10.42, 3.48], "O69": [2.63, 6.21, 2.17], "O71": [9.77, 1.46, 10.18], "O72": [8.25, -0.46, 6.11], "O73": [10.43, 8.86, 8.84], "O75": [2.97, 1.38, 11.34], "O76": [8.83, 8.3, 6.88], "O77": [11.19, 2.42, 3.28], "O78": [10.99, 11.34, 4.38], "O79": [7.47, 8.87, 11.67], "O80": [8.35, 11.29, 1.07], "O81": [10.84, 0.42, 6.92], "O82": [8.95, 1.48, 4.07], "O83": [1.65, 11.16, 5.38], "O85": [8.81, 2.22, 1.25], "O86": [6.48, 3.03, 8.56], "O87": [11.5, 5.08, 3.71], "O88": [7.95, 3.97, 6.79], "O89": [2.16, 1.42, 3.13], "Si90": [2.95, 7.56, 5.95], "Si91": [7.4, 8.0, 6.22], "Si93": [11.35, 3.93, 2.59], "Si94": [9.51, 4.09, 7.15], "Si97": [6.02, 2.59, 10.01], "Si98": [3.09, 9.87, 9.0], "Si99": [4.58, 10.43, 2.43], "Si100": [4.98, 9.66, 6.66], "Si101": [4.89, 5.32, 10.24], "Si102": [3.38, 5.83, 3.54], "Si103": [0.37, 10.25, 4.73], "Si104": [4.16, 0.42, 10.89], "Si106": [2.84, 0.53, 4.23], "Sr108": [5.52, 1.27, 7.19]}}, {"charge": "−1", "unpaired_electrons": 1, "carriers": "on or beside the defect", "formation_energy_in_r2scan_ev": 6.83, "correction_included_in_hse06_ev": 0.24, "bonds_of_the_added_Sr": "O at 2.42, O at 2.48, O at 2.49, O at 2.51, O at 2.52, O at 2.54, O at 2.69, O at 2.73 Å", "atoms_with_most_spin": [{"atom": "O63", "spin": 0.67, "from_the_added_atom_angstrom": 2.4, "bonds": "Hf at 2.01, Hf at 2.22, Sr at 2.42 Å"}, {"atom": "O62", "spin": 0.31, "from_the_added_atom_angstrom": 2.5, "bonds": "Si at 1.61, Hf at 2.27, Sr at 2.52 Å"}], "other_minima": [{"uncorrected_energy_over_this_in_hse06_ev": -0.25, "unpaired_electrons": 1, "carriers": "some trapped elsewhere in the film"}, {"uncorrected_energy_over_this_in_hse06_ev": 0.26, "unpaired_electrons": 1}], "unpaired_electrons_tried_in_either_method": [1], "starts": {"HSE06": 4, "r²SCAN": 12}, "largest_force_ev_per_angstrom": 0.022, "relaxed_positions_of_atoms_that_moved_over_0.15_angstrom": {"Hf1": [7.73, 9.07, 2.31], "Hf2": [6.83, 6.15, 4.1], "Hf3": [9.5, 10.24, 7.5], "Hf4": [7.92, 3.31, 4.73], "Hf6": [2.15, 8.11, 2.47], "Hf7": [10.9, 1.69, 5.26], "Hf8": [9.19, 9.09, 10.4], "Hf9": [7.31, 6.78, 11.6], "Hf10": [7.3, -0.03, 4.54], "Hf11": [2.75, 3.59, 6.1], "Hf12": [1.35, 1.77, 1.35], "Hf14": [11.06, 7.47, 7.29], "Hf15": [6.14, 4.76, 7.25], "Hf16": [1.2, 0.82, 7.39], "Hf17": [9.81, 0.49, 2.48], "O18": [6.28, 8.8, 7.05], "O19": [5.65, -0.59, 5.55], "O20": [5.88, 5.67, 9.0], "O21": [7.17, 1.98, 10.97], "O22": [6.13, 10.23, 2.91], "O23": [10.82, 6.82, 11.64], "O24": [10.27, 7.27, 2.97], "O26": [6.93, 6.49, 6.24], "O27": [11.18, 9.43, 6.31], "O28": [9.99, 3.48, 5.65], "O29": [6.73, 1.77, 5.11], "O30": [7.5, 3.9, 2.77], "O31": [1.77, 10.65, 8.42], "O32": [4.56, 3.76, 6.88], "O33": [4.34, 10.31, 7.99], "O35": [3.86, 11.18, 3.68], "O37": [9.64, 8.92, 1.12], "O38": [1.01, 3.73, 1.2], "O39": [8.54, 10.48, 9.23], "O40": [3.79, 6.52, 6.87], "O41": [8.65, 7.14, 10.06], "O42": [3.37, 5.49, 9.88], "O43": [3.52, 10.5, 10.41], "O44": [5.05, 1.24, 9.79], "O45": [3.84, 8.93, 5.82], "O46": [4.97, 6.17, 3.48], "O47": [1.11, 9.28, 3.72], "O48": [2.91, 8.28, 9.03], "O49": [2.74, 7.12, 4.4], "O50": [5.46, 6.28, 11.45], "O51": [6.34, 4.45, 5.03], "O52": [10.03, 2.88, 8.08], "O53": [4.73, -0.12, 0.89], "O54": [0.74, 8.31, 1.12], "O55": [7.33, 8.22, 4.56], "O57": [3.79, 9.08, 2.11], "O58": [7.39, 7.01, 2.24], "O59": [11.38, 0.47, 1.33], "O60": [1.56, 7.67, 6.68], "O61": [2.99, 4.47, 4.31], "O62": [3.61, 1.64, 5.3], "O63": [2.96, 1.8, 7.39], "O65": [5.22, 3.76, 10.75], "O66": [1.81, 4.73, 7.35], "O68": [8.66, 10.41, 3.48], "O69": [2.65, 6.2, 2.18], "O71": [9.65, 1.48, 10.18], "O72": [8.28, -0.52, 6.08], "O73": [10.46, 8.82, 8.83], "O75": [2.97, 1.36, 11.33], "O76": [8.87, 8.3, 6.86], "O77": [11.16, 2.4, 3.25], "O78": [11.02, 11.32, 4.38], "O79": [7.49, 8.86, 11.64], "O80": [8.31, 11.29, 1.11], "O81": [10.82, 0.43, 6.92], "O82": [8.95, 1.47, 4.08], "O85": [8.8, 2.22, 1.27], "O86": [6.49, 3.01, 8.56], "O87": [11.51, 5.05, 3.7], "O88": [7.99, 3.98, 6.8], "O89": [2.12, 1.38, 3.09], "Si90": [3.0, 7.56, 5.95], "Si91": [7.43, 8.02, 6.21], "Si93": [11.35, 3.91, 2.58], "Si94": [9.56, 4.09, 7.14], "Si97": [6.0, 2.57, 10.0], "Si98": [3.07, 9.85, 8.98], "Si99": [4.58, 10.44, 2.43], "Si100": [5.0, 9.68, 6.65], "Si101": [4.92, 5.31, 10.26], "Si102": [3.41, 5.8, 3.54], "Si104": [4.16, 0.4, 10.87], "Sr108": [5.33, 1.35, 7.12]}}, {"charge": "−2", "unpaired_electrons": 0, "lowest_of_the_charges_tried_at_fermi_levels": "above 1.86 eV", "formation_energy_in_r2scan_ev": 7.97, "correction_included_in_hse06_ev": 0.81, "bonds_of_the_added_Sr": "O at 2.40, O at 2.49, O at 2.52, O at 2.52, O at 2.53, O at 2.57, O at 2.69, O at 2.72 Å", "unpaired_electrons_tried_in_either_method": [0], "starts": {"HSE06": 2, "r²SCAN": 9}, "largest_force_ev_per_angstrom": 0.015, "relaxed_positions_of_atoms_that_moved_over_0.15_angstrom": {"Hf1": [7.72, 9.05, 2.33], "Hf2": [6.84, 6.12, 4.1], "Hf4": [7.93, 3.3, 4.77], "Hf6": [2.15, 8.09, 2.48], "Hf7": [10.91, 1.66, 5.29], "Hf8": [9.2, 9.06, 10.41], "Hf9": [7.28, 6.77, 11.6], "Hf10": [7.31, -0.02, 4.58], "Hf11": [2.76, 3.5, 6.12], "Hf12": [1.31, 1.75, 1.28], "Hf14": [11.09, 7.48, 7.26], "Hf15": [6.16, 4.75, 7.27], "Hf16": [1.26, 0.92, 7.5], "Hf17": [9.8, 0.49, 2.49], "O18": [6.3, 8.8, 7.03], "O19": [5.64, -0.57, 5.56], "O20": [5.88, 5.67, 9.02], "O21": [7.07, 2.0, 11.05], "O22": [6.12, 10.19, 2.89], "O23": [10.78, 6.88, 11.6], "O24": [10.26, 7.25, 2.96], "O26": [6.94, 6.49, 6.25], "O27": [11.22, 9.45, 6.32], "O28": [9.99, 3.47, 5.65], "O29": [6.76, 1.77, 5.21], "O30": [7.49, 3.92, 2.82], "O31": [1.77, 10.65, 8.41], "O32": [4.57, 3.79, 6.88], "O33": [4.34, 10.29, 7.98], "O35": [3.84, 11.14, 3.63], "O38": [0.97, 3.72, 1.17], "O39": [8.59, 10.46, 9.26], "O40": [3.83, 6.55, 6.87], "O41": [8.61, 7.12, 10.04], "O42": [3.35, 5.49, 9.88], "O43": [3.51, 10.46, 10.4], "O44": [5.04, 1.2, 9.77], "O45": [3.86, 8.93, 5.79], "O46": [4.96, 6.14, 3.49], "O47": [1.12, 9.27, 3.73], "O48": [2.89, 8.27, 9.01], "O49": [2.76, 7.11, 4.39], "O50": [5.43, 6.26, 11.47], "O51": [6.35, 4.44, 5.06], "O52": [10.09, 2.9, 8.07], "O53": [4.72, -0.16, 0.86], "O54": [0.74, 8.29, 1.12], "O55": [7.35, 8.2, 4.54], "O57": [3.8, 9.04, 2.08], "O58": [7.38, 6.99, 2.23], "O59": [11.33, 0.45, 1.3], "O60": [1.58, 7.68, 6.67], "O61": [2.98, 4.46, 4.33], "O62": [3.65, 1.74, 5.09], "O63": [2.85, 1.93, 7.58], "O65": [5.16, 3.75, 10.74], "O66": [1.81, 4.77, 7.29], "O67": [7.96, 4.77, 0.31], "O68": [8.64, 10.41, 3.5], "O69": [2.64, 6.18, 2.19], "O70": [0.44, 1.79, 9.08], "O71": [9.49, 1.56, 10.16], "O72": [8.3, -0.57, 6.09], "O73": [10.46, 8.78, 8.83], "O75": [2.95, 1.32, 11.29], "O76": [8.9, 8.29, 6.84], "O77": [11.12, 2.38, 3.23], "O78": [11.02, 11.31, 4.39], "O79": [7.5, 8.85, 11.64], "O81": [10.81, 0.45, 6.94], "O82": [8.93, 1.46, 4.09], "O85": [8.76, 2.24, 1.3], "O86": [6.47, 2.99, 8.57], "O87": [11.51, 5.03, 3.69], "O88": [8.01, 3.98, 6.83], "O89": [2.07, 1.31, 2.99], "Si90": [3.03, 7.56, 5.94], "Si91": [7.45, 8.02, 6.19], "Si93": [11.32, 3.89, 2.57], "Si94": [9.59, 4.09, 7.14], "Si97": [5.96, 2.55, 10.0], "Si98": [3.06, 9.84, 8.96], "Si99": [4.57, 10.41, 2.41], "Si100": [5.01, 9.67, 6.64], "Si101": [4.89, 5.3, 10.26], "Si102": [3.4, 5.77, 3.56], "Si104": [4.15, 0.37, 10.85], "Sr108": [5.14, 1.37, 7.09]}}]}